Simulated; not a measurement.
{"formula": "Ca2SnRuO6", "space_group": "P2_1/c", "property": "Mössbauer parameters", "of": {"nucleus": "119Sn"}, "method": {"name": "r²SCAN", "program": "dft", "known_error": "In our tests its isomer shifts missed 27 measured ones by 0.12 mm/s on average, and its splittings were typically a quarter off, and too large for tin(II)."}, "notes": ["The parameters are for atoms at rest. Velocities are for the γ ray of 23.87 keV. The splitting has the sign of eQVzz, for the excited level's tabulated quadrupole moment Q of −132 mb (Stone, IAEA, INDC(NDS)-0833, 2021).", "The hyperfine field rests on the calculated magnetic order, leaves out its orbital and dipolar parts, and isn't given as a value. At Sb in Pd₂MnSb it was 15% too large (Phys. Rev. C 13, OSTI 7362589).", "The isomer shift is against CaSnO₃ or SnO₂, from the density at the nucleus by a straight line that is fitted to the measured shifts of 27 sites. How well it ranks similar crystals hasn't been tested.", "Spin–orbit coupling is left out, which can move the gradients at and beside Sn. In our tests it moved some heavy elements' by next to nothing, and Bi's in Bi₂Se₃ by over half.", "The gradients are those of the magnetic state, whose order, uneven filling of the orbitals or slight distortion can give a site a gradient or an asymmetry that the structure's symmetry forbids.", "The remaining notes are on the crystal's structure and ground state.", "The magnetic orders were compared without spin–orbit coupling, which is strong on Ru, and can change which is lowest.", "r²SCAN can choose the wrong magnetic order, or give one to a crystal that really has none."], "caution": "The crystal's structure or ground state is in some doubt; see the notes after the results.", "structure": {"cell": {"a": 5.424, "b": 5.639, "c": 9.441, "beta": 124.23}, "sites": [["Ca", "4e", 0.2655, 0.0562, 0.7504], ["Sn", "2a", 0, 0, 0], ["Ru", "2d", 0.5, 0, 0.5], ["O", "4e", 0.1494, 0.0385, 0.2521], ["O", "4e", 0.2583, 0.6965, 0.0499], ["O", "4e", 0.3586, 0.2035, 0.0559]], "relaxed_in": "r²SCAN", "starting_structure": "a calculated one from the Alexandria database"}, "values": {"sites": {"Sn": {"isomer_shift_mm_per_s": 0.21, "quadrupole_splitting_mm_per_s": -0.57, "Vzz_1e21_V_per_m2": 6.6, "asymmetry": 0.45, "Vzz_axis": "towards a neighbouring O", "contact_hyperfine_field_T": null}}}, "ground_state": {"method": "r²SCAN", "program": "dft", "energy_above_hull_meV_per_atom": 39, "magnetic_order": "antiferromagnetic"}, "notes_on_the_results": {"notes": ["At Sn the calculation gives a contact hyperfine field of size 3.7 T.", "By Löwdin's projections, Sn's valence shell holds 0.81 s and 1.52 p electrons, of which the p orbital along the axis of Vzz holds 0.50 electrons, and the two across it 0.51 each on average. These counts move charge from anions to cations, so they compare only between sites with like neighbours, and to about 0.03 electron. In our tests an imbalance of under 0.2 electron followed the gradient poorly. In a few test crystals an s electron was worth about +3.6 mm/s of shift, and a p electron −0.4.", "The remaining notes are on the crystal's structure and ground state.", "Without a U, the gap in r²SCAN of a compound with moments on an open d shell can be several times too narrow."]}, "run_times": {"this_property": ["r²SCAN single point with electric field gradients (20 atoms, 160 k-points, spin-polarised): 49 s on 16 vCPUs (AMD EPYC).", "r²SCAN single point (20 atoms, 160 k-points, spin-polarised): 56 s on 16 vCPUs (AMD EPYC).", "Together these used 28 vCPU-minutes."]}}